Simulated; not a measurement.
{"material": "amorphous Al₇₈P₂₂ oxide", "nominal_atomic_percent": {"Al": 28.68, "O": 63.24, "P": 8.09}, "how_its_cells_were_made": "The learned potential PET-MAD-S 1.6 cooled 6 melts of about 99 atoms (starting temperature 3300 to 4200 K) at 73 to 93 K/ps, with its pressure corrected to DFT's, to 45% of their starting temperature, and then to 300 K in a few ps. VASP, in r²SCAN+rVV10 without spin, then relaxed each glass's atoms and volume at 0 K. Springs kept the hot anions from pairing. So fast a quench leaves more disorder than a real glass has, and the composition may really crystallise or unmix.", "cell": "Number 4 of 6. One cell's values scatter about the glass's.", "atoms_in_the_cell": {"Al": 28, "O": 62, "P": 8}, "structure": {"method": "A learned potential's quench, last relaxed in r²SCAN+rVV10 by our DFT code.", "cubic_cell_side_angstrom": 10.569, "positions_angstrom": {"Al": [[8.4, 7.67, 2.67], [8.14, 6.98, 10.16], [9.89, 8.73, 4.56], [6.17, 1.96, 5.88], [7.79, 2.0, 8.53], [5.75, 6.81, 4.19], [5.58, 3.59, 2.52], [0.56, 0.2, 5.91], [9.19, 3.17, 5.95], [2.16, 9.34, 3.34], [2.59, 3.48, 2.93], [8.79, 4.99, 8.3], [9.05, 0.04, 1.98], [7.9, 3.83, 0.45], [9.51, 7.4, 7.65], [3.24, 1.31, 4.61], [4.71, 3.8, 0.11], [10.2, 8.51, 0.2], [2.62, 9.79, 7.88], [1.47, 5.16, 8.35], [3.63, 4.03, 6.2], [6.62, 4.44, 5.17], [1.4, 2.42, 6.98], [10.45, 6.14, 5.0], [3.21, 0.94, 1.4], [6.58, 7.39, 6.84], [4.98, 6.86, 9.97], [5.17, 9.86, 4.82]], "O": [[9.37, 10.09, 5.77], [2.64, 5.26, 2.65], [7.94, 6.45, 7.79], [0.9, 2.05, 8.67], [10.11, 10.09, 0.75], [3.99, 3.33, 1.71], [1.64, 6.07, 4.78], [4.48, 5.23, 9.85], [6.01, 10.08, 3.29], [2.63, 1.54, 2.93], [3.98, 6.86, 4.02], [6.68, 6.1, 5.63], [9.03, 7.45, 1.06], [1.84, 4.13, 6.95], [6.53, 7.43, 10.27], [3.8, 7.81, 0.37], [3.16, 3.25, 4.63], [2.62, 9.56, 9.63], [1.28, 7.88, 0.32], [8.4, 5.18, 10.01], [0.82, 3.48, 2.58], [7.4, 0.42, 1.47], [0.78, 9.76, 4.36], [1.0, 9.97, 7.39], [2.54, 9.76, 1.51], [9.42, 8.0, 9.27], [8.46, 0.51, 7.88], [6.08, 1.83, 7.77], [9.7, 7.1, 3.73], [2.3, 1.81, 0.16], [5.38, 3.61, 6.04], [4.83, 1.03, 5.3], [7.0, 0.25, 5.86], [5.86, 4.81, 3.66], [10.43, 1.96, 6.13], [7.59, 2.9, 5.25], [10.17, 7.6, 6.05], [6.8, 7.26, 2.95], [3.47, 9.97, 4.24], [10.39, 5.74, 8.12], [6.13, 1.98, 2.97], [4.72, 2.29, 9.74], [7.89, 2.39, 10.13], [8.99, 3.79, 1.85], [3.85, 5.84, 6.41], [9.62, 4.73, 5.45], [7.81, 8.77, 7.12], [4.07, 0.36, 8.12], [5.69, 8.31, 5.48], [8.86, 9.35, 3.2], [10.54, 2.58, 0.37], [6.27, 4.02, 0.98], [1.95, 7.67, 2.93], [3.64, 2.71, 7.55], [3.21, 8.37, 6.9], [1.63, 4.11, 9.82], [9.8, 1.54, 2.59], [8.56, 3.38, 7.66], [4.91, 0.57, 1.29], [2.56, 6.54, 8.41], [2.12, 1.16, 5.94], [5.04, 7.22, 8.07]], "P": [[10.19, 2.85, 1.93], [1.25, 2.63, 10.02], [2.57, 8.68, 0.29], [8.12, 10.2, 6.68], [3.62, 6.98, 7.38], [4.58, 1.77, 8.32], [2.57, 6.44, 3.6], [6.11, 0.6, 2.25]]}}, "density": {"method": "The volume that VASP's r²SCAN+rVV10 gave after the learned potential's quench.", "known_error": "It was 4% from the measured density (root mean square) in 45 oxide glasses and dense films.", "g_per_cm3": 2.81}, "thermal_conductivity": {"method": "Calculated by the harmonic theory of Allen and Feldman, in r²SCAN+rVV10 without spin, by our plane-wave PAW DFT code. That relaxed the cell's atoms again at its volume, to 0.003 eV/Å, and found its force constants by perturbation theory, at 500 eV and Γ. They were interpolated to 4×4×4 wavevectors, with the long-ranged forces of the Born charges. A mode's diffusivity sums its couplings to the others by the heat flux, and we gave that sum's delta function a Gaussian's standard deviation of 1.6 meV, which is four spacings of the lower half of the modes. The modes have Bose–Einstein statistics, and the structure is frozen at every temperature. Anharmonicity, the long free paths of sound waves, any electrons' heat and a film's interfaces are left out.", "known_error": "It usually reads low, and it failed its check on films. For about 55 bulk oxide glasses at room temperature, it gave a median 0.8 of the measured value, and 0.65 to 1.1 for eight in ten. About a quarter of those were measured as diffusivities, which we multiplied by our own heat capacities. For 19 oxide and nitride films the median was 0.8 too, but that range was 0.5 to 1.6, and it predicted the changes between one laboratory's films no better than assuming none. In–Zn and In–Ga–Zn oxides read 0.45 to 0.75, and no oxide of Hf or Zr could be checked. Other temperatures are nearly unchecked, and the cold values can be much lower still, as Si₃N₄'s was at 100 K.", "at_300_k_w_per_m_k": 1.09, "along_x_y_and_z_at_300_k_w_per_m_k": [1.14, 1.18, 0.955], "by_temperature_w_per_m_k": {"100 K": 0.484, "150 K": 0.711, "200 K": 0.879, "250 K": 1.0, "300 K": 1.09, "400 K": 1.21, "500 K": 1.28, "600 K": 1.33}}, "dielectric_response": {"method": "Perturbation theory in r²SCAN+rVV10 by our DFT code, on a shifted 2×2×2 mesh, with the ions' part from the harmonic modes at Γ. One soft mode can dominate that part in a cell.", "known_error": "These weren't themselves checked against measurements. In 356 oxide cells both constants were a median 2% above those of a method in VASP, whose static constant erred by about 25% against measured oxides. That one was 1.6 to 1.8 times too high for five of nine films with much La or Zr, and only 0.4 to 0.6 of the four highest measured constants, those of Nb₂O₅, SrTa₂O₆, LaLuO₃ and a bismuth borate.", "electronic_dielectric_constant": 2.54, "static_dielectric_constant": 6.59, "mean_born_charges_e": {"Al": 2.74, "O": -1.7, "P": 3.57}}, "run_times": ["r²SCAN+rVV10 relaxation, perturbation theory with a field and Allen–Feldman sums in our DFT code (98 atoms): 347 s on 16 vCPUs (AMD EPYC)."]}